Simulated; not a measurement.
{"reaction": "ZrBr → Zr + Br", "what": "Loss of Br from zirconium monobromide as a radical, in the gas", "about": "Each species is calculated as one uncharged molecule in vacuum, in its lowest form found, whatever its form in a real solid, liquid or vapour. Molecules are chosen to fill series, and some have never been made.", "series": ["Loss of Br from MBr as a radical, in the gas", "Loss of X from ZrX as a radical, in the gas", "Loss of Br from ZrBrₙ as a radical, in the gas"], "method": {"program": "The DFT code, in Gaussian basis sets, with all electrons and scalar relativity (X2C).", "structures": "Shapes, conformers and spins were searched with the learned potential OrbMol-v2. The lowest few of each spin were then relaxed in PBE0-D3(BJ), which also gave the harmonic vibrations. That used x2c-TZVPPall on C and H, and the energies' basis on other atoms.", "energies": "Single points on those structures, each with a search for lower electronic states, in x2c-TZVPPall (quadruple zeta from K on) with added diffuse functions, and with no counterpoise correction. Open shells are unrestricted, and so is a singlet where that lowers it. Each species has the spin that is lowest in ωB97M-V, which is the main method. ωB97M(2) is a double hybrid. Its second-order term can fail badly for a partly filled d shell, above all in the first row.", "CCSD(T)": "On restricted Hartree–Fock orbitals, in x2c-TZVPPall, plus MP2's change on going to x2c-QZVPPall with added diffuse functions. Hf to Hg instead have cc-pwCVTZ-PP and cc-pwCVQZ-PP, with core potentials. The valence is correlated, with any shells just under it, and the rest is frozen. It isn't extrapolated to a complete basis.", "thermal_terms": "An ideal gas at 1 bar, of rigid rotors with PBE0-D3(BJ)'s unscaled harmonic vibrations. The entropy of modes under about 100 cm⁻¹ is damped by Grimme's formula. Only one conformer counts, so entropies and free energies of floppy molecules are rough. All the methods share these terms, and the spin–orbit shift.", "charges_and_bond_orders": "Intrinsic charges and spin populations come from the DFT code's own form of intrinsic atomic orbitals, and bond orders are Wiberg–Mayer indices in similar orbitals.", "spin_orbit_coupling": "Only degenerate radicals' first-order lowering is counted, from their PBE0 orbitals, or for a free atom from the DFT code's built-in PBE atom."}, "check_against_measurements": "This reaction counts as unchecked, as the check had too few cases like it. On 30 measured transition metals' bond enthalpies (nearly all to F, Cl or methyl, and none of them to Zr or Hf), ωB97M-V is off by a mean of 18 kJ/mol (4.8%), and passes the marks that were set beforehand.", "check_of_the_search": "Of 139 random reactions that were searched again, with 2.5 times the effort and other random starts, 0 of 263 species and 2 of 32 saddles came out over 4 kJ/mol lower. The largest fall in a barrier was 41 kJ/mol (13%). The reaction enthalpies moved by a mean of 0.1 kJ/mol (0.04%). That leaves out 1 whose repeat hadn't ended.", "doubts": ["ZrBr has a degenerate ground state, whose spin–orbit lowering (about 7 kJ/mol to first order) is treated only roughly, and may be missed in part or wholly. Every method shares that error.", "Zr has a degenerate ground state, whose spin–orbit lowering (about 9 kJ/mol to first order) is treated only roughly, and may be missed in part or wholly. Every method shares that error.", "Some of these results are doubtful; see the notes after them."], "products_less_reactants": {"enthalpy_at_298_K_kJ_per_mol": {"ωB97M-V": 380.7, "PBE0-D3(BJ)": 424.1, "r²SCAN-D4": 433.1, "ωB97M(2)": 390.4, "CCSD(T)": 374.7}, "agreement": "The 5 values agree on its sign. They span 58 kJ/mol, or 15% of ωB97M-V's.", "its_parts_kJ_per_mol": {"ωB97M-V electronic energy": 397.6, "spin–orbit shift": -17.5, "PBE0-D3(BJ) zero-point energy": -1.6, "heating to 298 K": 2.2}, "PBE0-D3(BJ)_entropy_at_298_K_J_per_mol_K": 91, "ωB97M-V_Gibbs_energy_at_1_bar_kJ_per_mol": {"298 K": 354, "500 K": 335, "700 K": 316}, "D3(BJ)_dispersion's_part_of_PBE0's_value_kJ_per_mol": 4.4}, "the_broken_bond_in_PBE0-D3(BJ)": {"ligand": "Br", "distances_Å": {"Zr–Br": 2.498}, "bond_order": 1.08, "relaxed_force_constant_N_per_m": 174, "ligand's_intrinsic_charge_e": -0.4, "ligand's_Bader_charge_e": -0.66, "electronic_energy_to_part_the_unrelaxed_fragments_kJ_per_mol": 438, "their_relaxation_afterwards_kJ_per_mol": {"the rest": 0, "the ligand": 0}}, "ceilings_on_the_rate": {"method": "A rough ceiling, as no path was searched: the equilibrium constant, times the rate at which the two products would rejoin if every collision of hard spheres 5 Å across did so, and at most kT/h. A barrier to rejoining, a change of spin or the need to line up makes the real rate lower, perhaps by powers of ten. It's the forward rate alone, in the high-pressure limit, so a small molecule at a reactor's pressure can be far slower, and a surface far faster. The rates aren't checked against measurements, and an error of 10 kJ/mol changes one 8-fold at 300 °C. The methods share their entropies, whose error can be tenfold too, and isn't in the spread.", "200 °C": {"log10_of_the_rate_per_s": {"ωB97M-V": -27.5, "PBE0-D3(BJ)": -32.3, "r²SCAN-D4": -33.3, "ωB97M(2)": -28.6, "CCSD(T)": -26.8}, "spread_across_methods_in_powers_of_ten": 6.5, "in_ωB97M-V": {"set_by": "the products' parting", "ΔH_kJ_per_mol": 382, "log10_of_the_prefactor_of_exp(−ΔH/RT)_per_s": 14.6}}, "300 °C": {"log10_of_the_rate_per_s": {"ωB97M-V": -20.2, "PBE0-D3(BJ)": -24.1, "r²SCAN-D4": -25.0, "ωB97M(2)": -21.1, "CCSD(T)": -19.6}, "spread_across_methods_in_powers_of_ten": 5.3, "in_ωB97M-V": {"set_by": "the products' parting", "ΔH_kJ_per_mol": 382, "log10_of_the_prefactor_of_exp(−ΔH/RT)_per_s": 14.7}}, "400 °C": {"log10_of_the_rate_per_s": {"ωB97M-V": -15.0, "PBE0-D3(BJ)": -18.4, "r²SCAN-D4": -19.1, "ωB97M(2)": -15.8, "CCSD(T)": -14.6}, "spread_across_methods_in_powers_of_ten": 4.5, "in_ωB97M-V": {"set_by": "the products' parting", "ΔH_kJ_per_mol": 383, "log10_of_the_prefactor_of_exp(−ΔH/RT)_per_s": 14.7}}}, "species": [{"species": "ZrBr", "name": "zirconium monobromide", "formula": "BrZr", "spin": "quartet", "⟨S²⟩_in_ωB97M-V": 3.753, "spins_tried": ["doublet", "quartet"], "electronic_energies_of_other_low_spins_over_this_one_kJ_per_mol": {"broken-symmetry doublet (a mixture of spins, with ⟨S²⟩ = 1.06 in ωB97M-V)": {"ωB97M-V": 5.9, "PBE0-D3(BJ)": 23.1, "r²SCAN-D4": 23.2, "ωB97M(2)": 10.0}}, "starts_relaxed": {"by the learned potential": 18, "by DFT, until clearly higher": 2}, "in_PBE0-D3(BJ)": {"bonds_to_the_centre": [{"ligand": "Br", "count": 1, "distances_Å": {"Zr–Br": 2.498}, "bond_order": 1.08, "relaxed_force_constant_N_per_m": 174, "ligand's_intrinsic_charge_e": -0.4}], "centre's_charge_e": {"intrinsic": 0.4, "Bader": 0.66}, "centre's_intrinsic_spin_population": 3.01, "dipole_moment_D": 3.89, "highest_filled_level_eV": -4.93, "orbital_gap_eV": 2.97, "zero_point_energy_kJ_per_mol": 1.6, "entropy_at_298_K_J_per_mol_K": 265, "strongest_harmonic_infrared_bands_[cm⁻¹,km/mol]": [[264, 23]], "atoms_Å": "Zr 0.000 0.000 0.000; Br -2.414 -0.218 -0.606"}}, {"species": "Zr", "name": "zirconium atom", "formula": "Zr", "spin": "triplet", "⟨S²⟩_in_ωB97M-V": 2.003, "spins_tried": ["singlet", "triplet", "quintet"], "electronic_energies_of_other_low_spins_over_this_one_kJ_per_mol": {"quintet": {"ωB97M-V": 36.9, "PBE0-D3(BJ)": -5.9, "r²SCAN-D4": -18.3, "ωB97M(2)": 46.5}, "broken-symmetry singlet (a mixture of spins, with ⟨S²⟩ = 1.00 in ωB97M-V)": {"ωB97M-V": 29.2, "PBE0-D3(BJ)": 21.2, "r²SCAN-D4": 18.5, "ωB97M(2)": 30.2}}, "in_PBE0-D3(BJ)": {"centre's_intrinsic_spin_population": 2.0, "dipole_moment_D": 0.0, "highest_filled_level_eV": -4.56, "orbital_gap_eV": 2.56, "zero_point_energy_kJ_per_mol": 0.0, "entropy_at_298_K_J_per_mol_K": 181, "atoms_Å": "Zr 0.000 0.000 0.000"}}, {"species": "Br", "name": "bromine atom", "formula": "Br", "smiles": "[Br]", "spin": "doublet", "⟨S²⟩_in_ωB97M-V": 0.752}], "notes_on_the_results": {"doubts": ["In ωB97M-V the broken-symmetry doublet (a mixture of spins, with ⟨S²⟩ = 1.06 in ωB97M-V) of ZrBr is only 6 kJ/mol higher, which is too little to be sure of its spin.", "The methods disagree on the spin of Zr: the quintet is lower in PBE0-D3(BJ) and r²SCAN-D4. Every value is for the triplet."]}, "run_times": ["search over shapes, conformers and spins, with the learned potential OrbMol-v2 (2 atoms): 15 s on 4 vCPUs (AMD EPYC).", "PBE0-D3(BJ) relaxations and vibrations, in the DFT code, 3 runs (1 to 2 atoms): 7 to 282 s each on 4 vCPUs (AMD EPYC, Intel Xeon).", "single points in four functionals, with PBE0's charges and bond orders, in the DFT code, 6 runs (1 to 2 atoms): 12 to 221 s each on 4 vCPUs (AMD EPYC, Intel Xeon).", "PBE0 single points without and with spin–orbit coupling, in the DFT code, 3 runs (1 to 2 atoms): 3 to 57 s each on 4 vCPUs (AMD EPYC).", "CCSD(T) in a triple-zeta basis, and MP2 in a quadruple-zeta one, in the DFT code, 3 runs (1 to 2 atoms): 4 to 153 s each on 4 vCPUs (AMD EPYC).", "PBE0-D3(BJ) single points of the two unrelaxed fragments, in the DFT code (1 atoms): 14 s on 4 vCPUs (AMD EPYC)."]}